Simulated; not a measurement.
{"formula": "Mg2In3Sn2", "space_group": "P-1", "property": "Mössbauer parameters", "of": {"nucleus": "119Sn"}, "method": {"name": "r²SCAN", "program": "dft", "known_error": "In our tests its isomer shifts missed 27 measured ones by 0.12 mm/s on average, and its splittings were typically a quarter off, and too large for tin(II)."}, "notes": ["The parameters are for atoms at rest. Velocities are for the γ ray of 23.87 keV. The splitting has the sign of eQVzz, for the excited level's tabulated quadrupole moment Q of −132 mb (Stone, IAEA, INDC(NDS)-0833, 2021).", "The isomer shift is against CaSnO₃ or SnO₂, from the density at the nucleus by a straight line that is fitted to the measured shifts of 27 sites. How well it ranks similar crystals hasn't been tested.", "Spin–orbit coupling is left out, which can move the gradients at and beside In and Sn. In our tests it moved some heavy elements' by next to nothing, and Bi's in Bi₂Se₃ by over half.", "Where the asymmetry is near 1, the signs and Vzz's axis say little.", "The remaining notes are on the crystal's structure and ground state.", "r²SCAN puts grey tin, the reference for Sn, about 0.1 eV per atom too far below white tin, the metal (against the real difference in Mehl et al., arXiv:2010.07168). So a metal's formation energy can be about 0.1 eV too high for each Sn atom, as our fit to measured intermetallics also finds, with a wide scatter. That changes its energy above the hull only where elemental Sn is a competing phase."], "structure": {"cell": {"a": 5.638, "b": 5.598, "c": 5.788, "alpha": 101.46, "beta": 99.51, "gamma": 98.37}, "sites": [["Mg", "2i", 0.4272, 0.8455, 0.7167], ["In", "1a", 0, 0, 0], ["In", "2i", 0.1361, 0.279, 0.557], ["Sn", "2i", 0.3079, 0.5967, 0.1536]], "relaxed_in": "r²SCAN", "starting_structure": "a calculated one from the Alexandria database"}, "values": {"sites": {"Sn": {"isomer_shift_mm_per_s": 2.67, "quadrupole_splitting_mm_per_s": -0.53, "Vzz_1e21_V_per_m2": 5.81, "asymmetry": 0.84, "Vzz_axis": "along a"}}}, "ground_state": {"method": "r²SCAN", "program": "dft", "energy_above_hull_meV_per_atom": 100, "magnetic_order": "none"}, "notes_on_the_results": {"notes": ["By Löwdin's projections, Sn's valence shell holds 1.64 s and 2.74 p electrons, of which the p orbital along the axis of Vzz holds 0.80 electrons, and the two across it 0.97 each on average. These counts move charge from anions to cations, so they compare only between sites with like neighbours, and to about 0.03 electron. In our tests an imbalance of under 0.2 electron followed the gradient poorly. In a few test crystals an s electron was worth about +3.6 mm/s of shift, and a p electron −0.4."]}, "run_times": {"this_property": ["r²SCAN single point with electric field gradients, 2 runs (7 atoms): 21 s (1,144 k-points) and 39 s (2,640 k-points) on 16 vCPUs (AMD EPYC).", "r²SCAN single point (7 atoms, 588 k-points): 21 s on 16 vCPUs (AMD EPYC).", "Together these used 22 vCPU-minutes."]}}